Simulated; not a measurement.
{"formula": "CrRh5Al4", "space_group": "P4/mmm", "property": "orbital make-up of the electronic states", "method": {"name": "r²SCAN, with Löwdin's projections of the states", "program": "our DFT code", "known_error": "In our tests on 61 crystals, our DFT code and VASP agreed within 0.05 eV on a centre and 1 point on a share nine times in ten, but another choice of orbitals often changes a share by 10 to 60% of itself, and typically moves a centre by 0.1 eV, or by 0.3 for an early metal's d and 0.7 for a metal's p."}, "notes": ["Our DFT code projects the states on free atoms' orbitals, made orthogonal by Löwdin's method, and our own script averages over energy, so counts and shares are approximate.", "A shell's centre is the mean energy of the middle 80% of its filled states, over all its element's atoms, and its marks are the means around their 10% and 90% points. Its count includes its share of the bonds, so a formally empty shell has one too.", "Energies are from the Fermi level, and states are counted down to −12 eV, or −17 for Cr 3d and Al 3p. A shell may have gaps between its marks, so its centre is a mean and needn't be a level. Weight in a distant band can pull a mark far out, and the centre too.", "Densities of states are of both spins, and are converged to about 5%, except beside narrow peaks and in dips. Those at the Fermi level are averaged over about 0.1 eV, so beside a steep edge they take in its tail.", "The rest of the states lies in shells that aren't named, such as most elements' outer s, or in no orbital, as between the atoms. Most metals' empty p shells aren't projected on, so their neighbours' counts and shares take in part of that weight.", "The remaining notes are on the crystal's structure and ground state.", "r²SCAN puts the magnetic metals Cr, Fe and Co too low in energy beside many of their compounds, so one that has been made can seem unstable, most of all where that element is among its competing phases.", "A non-collinear magnetic order, of which none was calculated, may be lower.", "r²SCAN can give a metal moments that are too large, or that the real one lacks, and can choose the wrong order."], "caution": "The crystal's structure or ground state is in some doubt; see the notes after the results.", "values": {"filled_shells": {"Cr 3d": {"electrons_per_atom": 4.8, "centre_eV": -1.96, "lower_mark_eV": -4.3, "upper_mark_eV": -0.4}, "Rh 4d": {"electrons_per_atom": 8.5, "centre_eV": -3.29, "lower_mark_eV": -5.6, "upper_mark_eV": -1.5}, "Al 3p": {"electrons_per_atom": 2.0, "centre_eV": -4.62, "lower_mark_eV": -7.9, "upper_mark_eV": -1.6}}, "states_at_the_fermi_level_per_eV_per_atom": 0.49, "mean_states_per_eV_per_atom_in_ranges_from_the_fermi_level": {"−1.5 to 0 eV": 0.45, "−0.3 to 0 eV": 0.33, "0 to 0.3 eV": 0.44, "0 to 1.5 eV": 0.42}, "shares_at_the_fermi_level_percent": {"Rh 4d": 54, "Cr 3d": 35, "Al 3p": 7, "the rest": 4}, "states_at_the_fermi_level_per_eV_per_atom_of_its_element": {"Cr 3d": 1.69, "Rh 4d": 0.53, "Al 3p": 0.09}}, "structure": {"cell": {"a": 2.956, "c": 15.291}, "sites": [["Cr", "1a", 0, 0, 0], ["Rh", "1d", 0.5, 0.5, 0.5], ["Rh", "2h", 0.5, 0.5, 0.1107], ["Rh", "2h", 0.5, 0.5, 0.3053], ["Al", "2g", 0, 0, 0.2036], ["Al", "2g", 0, 0, 0.4015]], "relaxed_in": "r²SCAN", "starting_structure": "a calculated one from the Alexandria database"}, "ground_state": {"method": "r²SCAN", "program": "our DFT code", "energy_above_hull_meV_per_atom": 10, "magnetic_order": "antiferromagnetic"}, "notes_on_the_results": {"notes": ["Within 1.5 eV of the Fermi level the density of states, per eV and atom and averaged over about 0.1 eV, is highest (0.71) at the lower end of that range. Within 1.5 eV of the Fermi level it is lowest (0.31) at −0.20 eV.", "The remaining notes are on the crystal's structure and ground state.", "Against the structure on which the magnetic orders were first compared, the lowest one's relaxation strains the crystal by up to 2.1% and shifts atoms by up to 0.09 Å."]}, "run_times": {"this_property": ["Our DFT code, r²SCAN single point with density of states (20 atoms, 9×9×9 k-mesh, 16×16×16 k-mesh for the density of states, spin-polarised): 1.7 min on 16 vCPUs (AMD EPYC)."]}}